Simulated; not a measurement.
{"film": "amorphous In–Ga oxide (In:Ga = 1:2)", "defect": "a proton", "series": "Protons in whole cells of amorphous In–Ga–Zn oxides, from film to film", "method": "Plane-wave PAW DFT in our DFT code, at the one k-point (¼, ¼, ¼) and at the film's own fixed lattice. r²SCAN found the structures, with the middle of a smooth cutoff at 330 eV in the searches and then at 540 eV. HSE06, DD-PBE0 and HISS are single points at those structures, at 510 eV. DD-PBE0 has 1/ε∞ = 0.284 of exact exchange, by the film's calculated ε∞, and HISS is a double range-separated hybrid. An even number of electrons was relaxed without spin, and then tested for a lower magnetic state in r²SCAN, but not in the hybrids. \"HSE06, relaxed\" has each structure converged again in HSE06. The search alone was at the k-point (½, ½, ½). A site is named by the metals about its O in the perfect film. The proton was relaxed from three starts on every O, and from more on the lower ones, with no anneal of the film. The hydride was relaxed in holes throughout the cell, and again about the lowest. A minimum or a hop wasn't kept if its atoms that move over 0.5 Å are 20 or more, and form a chain across the cell, and so join their own images. A glass can relax for good when it's disturbed. So at low or limiting minima the defect was undone and the film relaxed, and any gain of over 0.05 eV was added back there, and at each minimum that is nearer to that film than to the first. That test can miss a gain, so a low site may still owe some of its depth to one. It can also find a gain that a form hadn't taken, which puts that form too high. At −1, H was also searched throughout the cell as a hydroxyl beside two electrons that metals trap, mostly by drawing two metals together as the O between them made way. That search was at (¼, ¼, ¼), and passed over any form whose undoing left the glass itself lower. Each such form has its own correction for images. It had no hops, so how fast it arises is unknown. The table's energies are r²SCAN single points at 540 eV on the search's structures. An O's lowest minimum may also be one that the search for hops came upon, and the low sites were searched hardest. The cell's lowest were relaxed again at 540 eV. A linear fit of ours, of the hybrids' energies to interatomic distances, then picked any further minima of charge +1 that a hybrid might put under the lowest, and up to three of those were converged too. One was passed over if it lay in another relaxed film, or if its own or a neighbour's undoing showed a gain in r²SCAN, or by that fit one of over half its depth in a hybrid. No value is the fit's. A formation energy has the Fermi level at the same method's conduction edge, with the atoms at rest, counts O from ½O₂ and H from ½H₂, and has Kumagai and Oba's correction for a charge's images, as the mean over the cell's converged structures at that charge. The level is the Fermi level at which the lowest forms that were found at the two charges tie, wherever they lie in the cell. It's counted from that edge, so one in the gap is negative. Lengths, charges and harmonic wavenumbers are r²SCAN's. In, Ga and Zn count as bonded to O within 2.65, 2.35 and 2.5 Å, and to H within 2.45, 2.2 and 2.25. A bond to O is broken or made if it passes that by 0.15 Å on both sides.", "film's_making": "The film is modelled by 8 cubic, periodic and stoichiometric cells of 180 atoms, with no surface and no hydrogen of their own. A learned potential cooled each from a melt, at 10 K/ps from 1,900 to 700 K, at no pressure. r²SCAN relaxed the cells to zero pressure, though a cube keeps a shear stress of about 1 GPa, and aged them: it put a vacancy (neutral, and +2) or a proton at each O, or a hydride beside each metal atom, relaxed, undid that and relaxed again, and kept any form that was over 0.04 eV lower with no O–O or metal–metal bond. A wider search can still find lower ones. A sputtered or ALD film isn't made so, and its structure may differ.", "known_errors": "In six cells of different compositions, r²SCAN's search for the proton went on with more starts at every O and about 70% more hops, which lowered the lowest site in one, by 0.06 eV. An anneal by a learned potential, of 32 ps at up to 900 K, then led to a deeper site in two, by 0.12 and 0.18 eV (9 and 15% of the long-range barrier), or in all six, by up to 0.5, if changes that span the cell count. None of those cells was of lowered density. Some of a site's depth in a hybrid may be a gain of the film's that r²SCAN lacks. The remaining tests were of defects at single sites in such films. Forms in five compositions were relaxed again in cells eight times as large, in r²SCAN at the lower cutoff and with no new search. Some bare vacancies then gave their electrons to the band, and fell by 0.4 to 1.5 eV (30% of r²SCAN's gap or more), so the small cell can hold forms that a film wouldn't. They were all three neutral ones whose filled level lay within 0.3 eV of the conduction edge, three of 13 from there to 0.7, and seven of nine at +1 within 0.6, but none of 13 deeper forms. With electrons kept at the defect, 39 levels moved by 0.05 eV (root mean square; 4% of that gap), and 81 formation energies by 0.06, but 20 others, in which more than five atoms move over 0.5 Å, by 0.18 (15%). At the same structures, 16 r²SCAN levels differed in VASP by 0.04 eV, and 40 formation energies by 0.07 (root mean squares; 3 and 5% of the gap). From each method's conduction edge, 29 levels lay on average 0.57 eV higher in r²SCAN than in the RPA with G₀W₀'s edge, and 0.40 higher in HSE06 (19 and 14% of G₀W₀'s gap). DD-PBE0's and HISS's differed from the RPA's by 2 and 5% of it (root mean squares), though their gaps are 17% wider. Those tests were made before the hydroxyl was searched at −1. With about twice the starts its energy stayed within 0.05 eV at 17 of 24 sites, fell at six, by up to 0.3 eV (about 25% of r²SCAN's gap), and rose at one, by 0.4. A site then also starts from the whole cell's other minima, which lowered about one in eight, by a median of 0.3 eV and up to 1.2. Others may be missed by as much. In cells eight times as large, 20 forms with two electrons trapped beside one H were relaxed again too. Five of the nine whose filled level lay over r²SCAN's conduction edge or within 0.3 eV of it gave them to the band, but none of 11 deeper ones. With their electrons kept, their levels moved by 0.05 eV (root mean square; 3% of r²SCAN's gap). With the hydroxyl, 13 r²SCAN levels differed in VASP by 0.02 eV (2% of the gap), and 11 lay on average 0.57 eV over the RPA's, HSE06's 0.36 over, DD-PBE0's 0.04 under and HISS's 0.06 over (19, 12, 1 and 2% of G₀W₀'s gap). The correction for images puts its whole charge at the H, which by a model of two point charges lowers its level by about 0.02 eV.", "lab_check": "We found no measured thermodynamic level or formation energy of this defect in an amorphous film, so those and their trends with composition are unchecked. r²SCAN and HSE06 make H a shallow donor in crystalline ZnO, In₂O₃ and β-Ga₂O₃, as H or muonium is observed to be, while DD-PBE0 and HISS put its (+1/−1) level 0.3 eV under β-Ga₂O₃'s conduction edge. In dense amorphous InGaZnO₄ each method makes the lowest H⁺ stabler than the lowest H⁻ up to the conduction edge, in all eight cells, and in HSE06 no neutral atom was stable at any of 58 sites, as measured carriers and muons imply. A hydroxyl beside two trapped electrons, which was searched after that check, is stabler than the cell's lowest H⁺ at the edge in one of them in DD-PBE0 and HISS, and in none in r²SCAN or HSE06. With no bar set, H⁻'s filled level there (at the 50 or so sites where it stood out from the valence band) was on average 27% shallower in HSE06 than a measured state that grows with H but may be OH's, and 3 to 6% deeper in HISS and DD-PBE0. Five of hydrogen's harmonic wavenumbers in crystalline ZnO and In₂O₃ were 5.3% from measured ones in r²SCAN (root mean square, with the stretches' anharmonicity taken out), which just misses our bar of 5%. HSE06's gap of amorphous InGaZnO₄ is 21% under measured ones, and DD-PBE0's and HISS's are 8 to 9% over.", "cell": {"name": "cell 3", "atoms": "In24 Ga48 O108", "side_Å": 12.97, "film's_density_g/cm³": 5.82, "defects_per_cm³": "5e+20"}, "table_in_r²SCAN": {"columns": "the O and its metals; and at its lowest minimum, H's distances to that O and to the next in Å, the furthest move of an atom of the film in Å, and the energy. Energies are in eV, over the table's lowest.", "rows": ["72 In2Ga 1.014 1.60 0.2 0.54", "73 In2Ga 1.017 1.62 0.3 0.51", "74 Ga3 0.978 1.99 1.0 0.56", "75 InGa2 0.971 2.37 0.8 0.26", "76 InGa2 0.983 2.02 0.4 0.90", "77 In2Ga 0.977 1.94 0.5 1.50", "78 Ga3 1.023 1.68 0.4 1.11", "79 Ga3 0.973 2.18 0.9 0.55", "80 InGa2 1.022 1.62 0.4 1.37", "81 In2Ga2 0.984 1.70 0.5 0.43", "82 InGa3 0.992 1.62 0.8 0.75", "83 InGa3 1.078 1.44 0.4 1.43", "84 InGa2 1.017 1.53 1.0 0.26", "85 In2Ga2 0.972 2.10 0.4 0.38", "86 InGa2 0.984 1.75 1.0 0.72", "87 Ga3 1.033 1.52 0.3 1.00", "88 In3Ga 0.985 1.87 0.6 1.39", "89 InGa2 1.003 1.63 1.1 0.83", "90 In2Ga2 0.990 1.93 0.7 0.85", "91 InGa2 0.989 1.77 0.2 0.63", "92 In2Ga 0.999 1.84 0.5 0.45", "93 In3Ga 0.976 1.97 0.8 0.34", "94 In2Ga 0.986 1.77 0.4 0.47", "95 In2Ga2 0.982 1.73 0.5 1.14", "96 Ga3 1.014 1.55 1.1 0.88", "97 In2Ga 1.028 1.56 0.3 0.44", "98 InGa3 1.018 1.57 0.7 1.22", "99 Ga3 0.994 1.84 1.0 0.89", "100 In2Ga 0.995 1.84 0.5 0.72", "101 Ga3 0.991 1.86 0.4 0.99", "102 InGa2 1.029 1.56 0.2 0.46", "103 In2Ga2 1.001 1.70 0.8 1.80", "104 In2Ga 0.969 2.35 0.5 0.39", "105 InGa2 0.972 2.15 0.3 0.47", "106 Ga3 1.029 1.46 0.4 0.63", "107 In2Ga 1.033 1.56 0.5 0.29", "108 In2Ga2 0.972 2.29 0.8 1.03", "109 In2Ga2 0.979 2.16 0.6 1.53", "110 InGa2 0.970 2.27 0.2 1.79", "111 In3Ga 0.984 1.80 0.4 0.88", "112 InGa2 0.991 1.71 0.4 0.84", "113 InGa2 0.981 1.79 0.9 0.76", "114 In2Ga 1.058 1.41 0.5 1.40", "115 InGa2 0.987 1.74 0.3 0.55", "116 InGa2 0.984 1.94 0.7 1.13", "117 InGa2 0.980 1.70 0.5 0.68", "118 In3Ga 1.001 1.64 0.8 0.87", "119 Ga3 0.978 2.26 0.4 1.18", "120 Ga3 1.028 1.55 0.8 1.12", "121 InGa2 0.995 1.75 0.4 0.99", "122 InGa2 0.987 1.90 0.3 0.24", "123 InGa2 0.980 1.90 1.6 0.79", "124 Ga4 1.035 1.51 0.5 1.39", "125 InGa2 1.000 1.59 0.5 0.45", "126 Ga3 1.012 1.72 0.4 1.24", "127 Ga3 0.986 1.92 0.7 1.10", "128 InGa3 0.978 1.96 0.7 0.75", "129 In2Ga 0.985 2.12 0.3 0.70", "130 InGa2 1.019 1.55 0.5 0.36", "131 Ga3 0.979 2.10 0.2 1.83", "132 In2Ga2 0.993 1.67 1.1 0.54", "133 InGa2 0.990 1.96 0.5 0.43", "134 In3Ga 0.972 2.66 0.4 1.38", "135 InGa3 0.970 2.29 1.2 0.60", "136 InGa2 1.000 1.57 0.3 0.53", "137 In2Ga 0.975 2.14 0.2 0.35", "138 Ga3 0.984 1.79 0.2 0.74", "139 Ga3 1.006 1.68 0.3 1.05", "140 InGa2 0.983 1.98 0.3 0.99", "141 In2Ga 0.989 1.79 0.6 0.96", "142 Ga3 0.970 2.11 0.8 0.19", "143 In3 0.981 1.97 0.2 0.37", "144 Ga3 1.036 1.46 0.8 0.85", "145 InGa2 0.993 1.82 0.5 1.23", "146 In2Ga2 1.073 1.36 0.4 0.69", "147 In3 1.004 1.65 0.3 0.35", "148 Ga3 0.988 1.73 0.8 0.62", "149 In2Ga 1.014 1.56 1.2 0.56", "150 InGa3 1.038 1.51 0.5 1.08", "151 In2Ga2 0.995 1.75 0.7 0.00", "152 InGa3 0.985 1.97 0.9 1.88", "153 InGa2 0.968 2.05 0.4 1.12", "154 In2Ga 0.973 2.18 0.8 1.01", "155 In3Ga 0.994 1.74 0.8 1.17", "156 InGa2 0.975 2.10 0.5 0.79", "157 InGa2 1.003 1.66 0.3 1.57", "159 In3Ga 0.964 2.34 0.3 1.13", "160 In2Ga 1.008 1.62 0.7 0.88", "161 Ga3 1.014 1.43 0.8 0.98", "162 In2Ga 1.002 1.65 0.5 0.09", "163 InGa3 0.991 1.67 0.8 0.78", "164 InGa2 0.970 2.15 0.4 0.23", "165 Ga3 0.994 1.83 0.8 1.02", "166 In2Ga 0.988 1.92 0.8 0.83", "167 InGa3 0.968 2.26 0.4 0.75", "168 In2Ga2 0.969 2.19 1.0 1.00", "169 In2Ga 1.009 1.60 0.8 0.48", "170 Ga3 0.981 1.82 0.4 0.64", "171 InGa2 0.980 2.07 0.4 1.40", "172 Ga3 1.010 1.76 0.2 0.82", "173 InGa2 1.021 1.53 0.3 0.65", "174 InGa2 0.989 1.88 0.8 0.70", "175 InGa3 0.980 1.89 0.8 1.10", "176 In2Ga 1.025 1.59 0.5 0.17", "177 InGa2 1.010 1.60 0.3 0.80", "178 InGa2 0.980 1.91 0.6 0.41", "179 In2Ga 1.011 1.60 0.3 0.78"], "mean_eV": 0.82, "standard_deviation_eV": 0.4, "mean_by_metals_eV": {"In2Ga": "0.64 at 21 sites", "InGa2": "0.77 at 33 sites", "In2Ga2": "0.85 at 11 sites", "Ga3": "0.91 at 22 sites", "In3Ga": "1.02 at 7 sites", "InGa3": "1.03 at 10 sites"}}, "O_on_which_no_minimum_was_kept": {"In2Ga2": 1}, "cell's_gap_eV": {"r²SCAN": 1.88, "HSE06": 2.96, "DD-PBE0": 3.99, "HISS": 3.95, "HSE06, relaxed": 3.03}, "lowest_at_charge_+1": [{"site": "O 151 (In2Ga2)", "its_metals_in_the_perfect_film_(and_how_many_O_each_has)": "Ga at 1.85 Å (4 O), In at 2.09 Å (6 O), Ga at 2.13 Å (5 O), In at 2.62 Å (6 O)", "hydrogen_is": "a hydroxyl", "hydrogen": [{"nearest_O_Å": 0.995, "next_O_Å": 1.74, "between_those_O_Å": 2.7, "nearest_O's_metals": "Ga at 1.91 Å (5 O), In at 2.12 Å (6 O)", "Bader_charge_e": 0.63}], "H's_wavenumbers_cm⁻¹": [3140, 1163, 873], "film's_change": {"furthest_move": "O by 0.71 Å", "move_over_0.5_Å": "1 O", "bonds_broken": "1 Ga–O", "bonds_made": "1 Ga–O"}, "atoms_within_3.5_Å_xyz": "H 0.00 0.00 0.00; O -0.73 -0.63 -0.26; O 0.87 1.22 0.89; Ga -2.30 0.37 0.16; O 2.51 -1.03 0.31; O -1.80 1.92 -0.75; In -0.41 -2.03 -1.81; Ga 1.29 -2.21 1.03; O 0.38 -1.35 2.40; Ga 2.71 0.84 0.36; O -2.05 0.25 2.02; In 0.30 0.74 2.84; In 0.65 2.99 -0.22; O 2.23 1.86 -1.20; O 0.84 -3.05 -0.54; O 1.35 -1.10 -2.86", "formation_energy_eV": {"r²SCAN": -0.88, "HSE06": -0.74, "DD-PBE0": -0.32, "HISS": -0.41, "HSE06, relaxed": -0.71}}, {"site": "O 162 (In2Ga)", "its_metals_in_the_perfect_film_(and_how_many_O_each_has)": "Ga at 1.91 Å (5 O), In at 2.07 Å (5 O), In at 2.15 Å (7 O)", "hydrogen_is": "a hydroxyl", "hydrogen": [{"nearest_O_Å": 1.002, "next_O_Å": 1.65, "between_those_O_Å": 2.65, "nearest_O's_metals": "Ga at 1.98 Å (5 O), In at 2.16 Å (6 O), In at 2.52 Å (7 O)", "Bader_charge_e": 0.62}], "H's_wavenumbers_cm⁻¹": [2978, 1289, 951], "film's_change": {"furthest_move": "Ga by 0.45 Å", "bonds_made": "1 Ga–O"}, "atoms_within_3.5_Å_xyz": "H 0.00 0.00 0.00; O -0.68 0.32 0.67; O 1.17 -0.38 -1.10; Ga 0.59 0.84 2.10; O 1.36 -0.93 1.79; Ga 1.73 -1.71 0.04; In -2.17 0.78 -0.82; O -1.45 -1.13 -1.66; O 1.98 2.08 0.41; Ga -1.23 -2.63 -0.69; O 0.36 -2.98 0.23; In 0.50 0.11 -3.00; O -1.13 1.42 -2.50; In -2.16 -1.03 2.20; In 2.96 0.82 -1.10; O -0.63 0.09 3.40", "formation_energy_eV": {"r²SCAN": -0.79, "HSE06": -0.57, "DD-PBE0": -0.13, "HISS": -0.13, "HSE06, relaxed": -0.53}}], "lowest_H⁻_at_charge_−1,_from_179_starts": [{"hydrogen_is": "H on metal", "hydrogen": [{"nearest_O_Å": 2.462, "its_metals": "In at 1.81 Å (5 O), Ga at 1.90 Å (4 O)", "Bader_charge_e": -0.48}], "H's_wavenumbers_cm⁻¹": [1582, 908, 774], "film's_change": {"furthest_move": "O by 0.61 Å", "move_over_0.5_Å": "1 O"}, "atoms_within_3.5_Å_xyz": "H 0.00 0.00 0.00; In -0.83 -1.32 0.93; Ga -0.99 1.23 -1.05; O -0.42 2.41 0.25; O 0.30 0.87 -2.32; O -0.20 0.27 2.58; Ga 1.58 0.04 2.07; O -2.40 0.07 -1.18; O -0.90 -2.36 -0.93; In 2.05 1.32 -1.20; O 2.59 0.64 0.71; O 1.23 -1.75 1.86; O -2.77 -0.67 1.41; O 2.46 -0.60 -2.00; Ga -1.94 -1.47 -2.16; In -0.80 2.27 2.33", "formation_energy_eV": {"r²SCAN": 0.85, "HSE06": 0.7, "DD-PBE0": 0.26, "HISS": 0.32, "HSE06, relaxed": 0.67}}, {"hydrogen_is": "H on metal", "hydrogen": [{"nearest_O_Å": 2.426, "its_metals": "Ga at 1.72 Å (4 O), In at 2.11 Å (5 O)", "Bader_charge_e": -0.5}], "H's_wavenumbers_cm⁻¹": [1388, 1011, 792], "film's_change": {"furthest_move": "O by 0.63 Å", "move_over_0.5_Å": "2 O", "bonds_broken": "1 Ga–O", "bonds_made": "1 In–O and 1 Ga–O"}, "atoms_within_3.5_Å_xyz": "H 0.00 0.00 0.00; Ga 0.96 -0.29 -1.39; In 1.38 0.41 1.54; O 0.10 -1.96 -1.42; Ga -1.62 -1.82 -0.37; O 2.38 0.59 -0.44; O -1.78 1.79 -0.69; O 0.48 1.24 -2.46; O -2.50 -0.76 1.09; O -0.36 -0.45 2.82; O 2.01 -1.56 1.47; O 0.40 2.22 1.93; O -0.70 -2.75 0.97; Ga -1.06 2.85 0.71; O -2.73 -0.86 -1.63; Ga -1.22 2.07 -2.42; In -3.45 0.55 -0.25", "formation_energy_eV": {"r²SCAN": 1.0, "HSE06": 0.92, "DD-PBE0": 0.49, "HISS": 0.63, "HSE06, relaxed": 0.88}}], "level_(+1/−1)_with_H⁻_alone_at_−1,_from_the_conduction_edge_eV": {"r²SCAN": 0.87, "HSE06": 0.72, "DD-PBE0": 0.29, "HISS": 0.37, "HSE06, relaxed": 0.69}, "methods_agree_on_its_sign": true, "lowest_hydroxyls_beside_two_trapped_electrons_at_charge_−1,_from_373_starts": [{"hydrogen_is": "a hydroxyl", "hydrogen": [{"nearest_O_Å": 0.985, "next_O_Å": 1.82, "between_those_O_Å": 2.77, "nearest_O's_metals": "Ga at 1.95 Å (5 O), In at 2.21 Å (5 O)", "Bader_charge_e": 0.6}], "trapped_electrons": {"of_the_highest_filled_level": "In with 4 O has 26% (and gains 0.74 e), In with 5 O has 15% (and gains 0.35 e)", "closest_of_those_metals": "In–In at 2.78 Å, against 3.15 in the perfect film"}, "H's_wavenumbers_cm⁻¹": [3336, 1111, 904], "film's_change": {"furthest_move": "O by 1.99 Å", "move_over_0.5_Å": "3 O", "bonds_broken": "1 In–O", "bonds_made": "1 In–O and 1 Ga–O"}, "atoms_within_3.5_Å_xyz": "H 0.00 0.00 0.00; O 0.71 0.60 -0.31; O -1.56 -0.95 0.03; O 0.46 -0.77 2.15; Ga -0.23 2.30 -0.48; Ga -0.70 -2.12 -1.29; In 2.33 0.23 1.15; O -1.15 1.99 1.27; Ga -0.79 0.55 2.56; O -1.16 1.55 -1.98; O 0.30 -2.90 0.09; In -2.69 0.12 -1.41; Ga -0.06 -2.50 1.83; O 1.01 -2.16 -2.34; O -1.75 -1.23 -2.66; Ga 2.14 -0.75 -2.60; O 2.93 -1.73 0.63", "formation_energy_eV": {"r²SCAN": 0.69, "HSE06": 0.4, "DD-PBE0": -0.03, "HISS": 0.09, "HSE06, relaxed": 0.37}, "notes": ["It came from the search at a single site, whose runs are in that one's record."]}, {"hydrogen_is": "a hydroxyl", "hydrogen": [{"nearest_O_Å": 0.987, "next_O_Å": 1.59, "between_those_O_Å": 2.57, "nearest_O's_metals": "Ga at 2.00 Å (5 O), Ga at 2.14 Å (6 O), In at 2.32 Å (5 O)", "Bader_charge_e": 0.61}], "trapped_electrons": {"of_the_highest_filled_level": "In with 4 O has 20% (and gains 0.54 e), In with 5 O has 19% (and gains 0.54 e)", "closest_of_those_metals": "In–In at 2.86 Å, against 3.15 in the perfect film"}, "H's_wavenumbers_cm⁻¹": [3216, 1070, 1006], "film's_change": {"furthest_move": "O by 3.06 Å", "move_over_0.5_Å": "2 O", "bonds_broken": "1 In–O and 1 Ga–O", "bonds_made": "1 In–O and 2 Ga–O"}, "atoms_within_3.5_Å_xyz": "H 0.00 0.00 0.00; O 0.60 -0.75 0.24; O -1.05 1.08 -0.52; Ga -0.76 -2.36 -0.11; Ga 1.86 -1.10 -1.27; Ga -0.54 2.33 0.80; O -1.81 -1.36 1.34; Ga -0.44 1.31 -2.25; O 1.29 0.45 -2.31; In -2.80 -0.16 -0.08; O -1.93 -1.49 -1.42; In 2.07 -0.18 1.94; O 1.07 2.76 -0.07; O 0.92 -2.70 -1.23; O 3.13 -0.14 -0.26; O -1.35 1.66 2.38; O 0.33 -1.21 3.20", "formation_energy_eV": {"r²SCAN": 0.91, "HSE06": 0.68, "DD-PBE0": 0.27, "HISS": 0.48, "HSE06, relaxed": 0.62}, "notes": ["The film doesn't go back once this form is undone, but in r²SCAN stays 1.99 eV over where it began, which could hide a gain of its own."]}, {"hydrogen_is": "a hydroxyl", "hydrogen": [{"nearest_O_Å": 0.978, "next_O_Å": 1.91, "between_those_O_Å": 2.85, "nearest_O's_metals": "Ga at 1.89 Å (6 O), Ga at 1.98 Å (3 O)", "Bader_charge_e": 0.61}], "trapped_electrons": {"of_the_highest_filled_level": "In with 3 O has 21% (and gains 0.66 e), Ga with 3 O has 19% (and gains 0.53 e)", "closest_of_those_metals": "In–Ga at 2.69 Å, against 3.36 in the perfect film"}, "H's_wavenumbers_cm⁻¹": [3452, 1226, 637], "film's_change": {"furthest_move": "O by 1.78 Å", "move_over_0.5_Å": "6 O, 2 Ga and 1 In", "bonds_broken": "3 In–O and 3 Ga–O", "bonds_made": "1 In–O and 6 Ga–O"}, "atoms_within_3.5_Å_xyz": "H 0.00 0.00 0.00; O 0.63 -0.54 0.52; O -1.59 0.56 -0.89; Ga 2.07 0.62 0.90; O 1.50 1.79 -0.46; Ga 0.29 -2.47 0.22; In -1.43 -1.41 -1.55; O -1.83 1.51 1.78; O 0.08 1.11 -2.88; O -2.05 -1.51 1.80; In 0.10 3.08 0.51; O 1.01 2.06 2.13; Ga -1.45 1.98 -2.10; Ga -1.63 0.05 2.82; In -3.23 1.24 0.21; O 0.46 -2.72 2.12", "formation_energy_eV": {"r²SCAN": 1.02, "HSE06": 0.67, "DD-PBE0": 0.22, "HISS": 0.3, "HSE06, relaxed": 0.63}}, {"hydrogen_is": "a hydroxyl", "hydrogen": [{"nearest_O_Å": 0.992, "next_O_Å": 1.75, "between_those_O_Å": 2.69, "nearest_O's_metals": "Ga at 1.93 Å (4 O), Ga at 1.99 Å (5 O)", "Bader_charge_e": 0.62}], "trapped_electrons": {"of_the_highest_filled_level": "In with 4 O has 21% (and gains 0.61 e), In with 4 O has 18% (and gains 0.55 e)", "closest_of_those_metals": "In–In at 2.72 Å, against 3.07 in the perfect film"}, "H's_wavenumbers_cm⁻¹": [3205, 1221, 818], "film's_change": {"furthest_move": "O by 2.34 Å", "move_over_0.5_Å": "6 O and 2 Ga", "bonds_broken": "3 In–O and 4 Ga–O", "bonds_made": "1 In–O and 4 Ga–O"}, "atoms_within_3.5_Å_xyz": "H 0.00 0.00 0.00; O 0.75 -0.58 0.29; O -1.43 0.44 -0.90; Ga 1.01 -1.56 -1.35; Ga 0.31 -0.99 2.18; O -0.21 2.25 0.90; O -1.56 -1.03 1.70; Ga -2.57 -0.26 0.33; Ga 0.47 2.50 -0.73; O 1.45 1.39 -1.82; Ga -1.35 0.10 -2.69; O -0.12 -1.33 -2.79; O -0.18 0.65 3.28; Ga -1.94 2.48 1.27; In 3.20 1.27 -0.37; O 2.66 -1.08 -1.98", "formation_energy_eV": {"r²SCAN": 1.08, "HSE06": 0.88, "DD-PBE0": 0.48, "HISS": 0.77, "HSE06, relaxed": 0.84}, "notes": ["The film doesn't go back once this form is undone, but in r²SCAN stays 2.42 eV over where it began, which could hide a gain of its own."]}], "that_level_with_the_lower_of_H⁻_and_a_hydroxyl_beside_two_trapped_electrons_eV": {"r²SCAN": 0.79, "HSE06": 0.57, "DD-PBE0": 0.15, "HISS": 0.25, "HSE06, relaxed": 0.54}, "methods_agree_on_that_one's_sign": true, "notes": ["The defect was undone at 24 minima of charge +1, and the film gained under 0.05 eV at each."], "run_times": ["rough r²SCAN relaxations of a search, in our DFT code, 183 runs (180 to 181 atoms): 126 to 3,693 s each on 4 vCPUs (AMD EPYC, Intel Xeon).", "r²SCAN single points at the search's sites, with the search for lower states, in our DFT code, 5 runs (181 atoms): 3,135 to 6,288 s each on 8 vCPUs (AMD EPYC, Intel Xeon).", "r²SCAN relaxation and single point, in our DFT code, 15 runs (180 to 181 atoms): 154 to 688 s each on 8 vCPUs (AMD EPYC, Intel Xeon).", "single points in HSE06, DD-PBE0, HISS, with the search for lower states, in our DFT code, 14 runs (181 atoms): 40 to 77 s each on one H100.", "HSE06 relaxation and single point, in our DFT code, 8 runs (181 atoms): 24 to 30 s each on one H100.", "single points in HSE06, DD-PBE0, HISS, with the search for lower states, in our DFT code (180 atoms): 37 s on one H200.", "HSE06 relaxation and single point, in our DFT code (180 atoms): 19 s on one H200.", "rough r²SCAN relaxations of a search, in our DFT code (180 atoms): 57 s on 8 vCPUs (AMD EPYC).", "single points in r²SCAN, HSE06, DD-PBE0, HISS, with the search for lower states, in our DFT code (180 atoms): 122 s on one H200.", "single points in HSE06, with the search for lower states, in our DFT code (180 atoms): 35 s on one H200.", "single points in HSE06, DD-PBE0, HISS, with the search for lower states, in our DFT code, 6 runs (181 atoms): 664 to 713 s each on 16 vCPUs (AMD EPYC).", "HSE06 relaxation and single point, in our DFT code, 4 runs (181 atoms): 435 to 1,628 s each on 16 vCPUs (AMD EPYC, Intel Xeon).", "the whole cell's rough r²SCAN force constants, by finite differences, in our DFT code, 9 runs (181 atoms): 7,034 to 17,579 s each on 4 vCPUs (AMD EPYC, Intel Xeon).", "the whole cell's rough r²SCAN force constants, by finite differences, in our DFT code, 6 runs (181 atoms): 148 to 179 s each on one H100.", "r²SCAN saddle search and single point, in our DFT code, 8 runs (181 atoms): 247 to 1,313 s each on 8 vCPUs (AMD EPYC, Intel Xeon).", "HSE06 saddle search and single point, in our DFT code, 7 runs (181 atoms): 30 to 67 s each on one H100.", "HSE06 saddle search and single point, in our DFT code (181 atoms): 708 s on 16 vCPUs (AMD EPYC).", "the molecule H₂ in each method, in our DFT code (2 atoms): 43 s on one H200.", "r²SCAN force constants by finite differences, in our DFT code, 12 runs (181 atoms): 213 to 688 s each on 8 vCPUs (AMD EPYC, Intel Xeon)."]}